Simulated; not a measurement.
{"formula": "Ca3AlN3", "space_group": "P2_1/c", "property": "point defect", "of": {"defect": "Si on Al's site"}, "method": {"name": "HSE06 supercell at one k-point, with the atoms held where r²SCAN left them after a search in PBEsol, and corrected for its size", "program": "VASP 6.6.1, with our DFT code for the band gap and the permittivities, and pydefect 0.10.1 for the correction"}, "notes": ["Charges from +1 to −1 were calculated, in a supercell of 112 atoms whose images lie 12.2 Å apart. There, at one mean-value k-point, away from Γ, VASP relaxed eleven defect structures with PBEsol, and then, with r²SCAN, the best at each charge that the defect held. A relaxation stops, often at its first step in the second functional, once it is predicted to gain under 4 meV more in the first or 8 meV in the second, and that gain is counted. One that runs out of steps may have up to 50 meV left. The size correction (after Kumagai and Oba) uses a static permittivity of 15 to 22 by axis.", "Only the nearest neighbours are listed, so longer bonds may be left out.", "The remaining notes are on the crystal's structure and ground state.", "The gap in r²SCAN is typically 20 to 30% too narrow, by our tests."], "caution": "Some of these results are doubtful; see the notes after them.", "values": {"host_band_gap_eV": 3.64, "stable_charges": [1, 0], "further_charges_may_be_stable": true, "transition_levels": [{"charges": "+1/0", "above_valence_band_eV": null, "below_conduction_band_eV": null}]}, "structure": {"cell": {"a": 6.854, "b": 6.099, "c": 9.761, "beta": 93.83}, "sites": [["Ca", "4e", 0.076, 0.1419, 0.1495], ["Ca", "4e", 0.3529, 0.7175, 0.8047], ["Ca", "4e", 0.3729, 0.2069, 0.9238], ["Al", "4e", 0.1601, 0.5904, 0.0601], ["N", "4e", 0.1033, 0.0389, 0.3823], ["N", "4e", 0.2585, 0.6242, 0.5288], ["N", "4e", 0.3397, 0.0685, 0.6762]], "relaxed_in": "r²SCAN", "starting_structure": "a calculated one from the Materials Project"}, "ground_state": {"method": "r²SCAN", "program": "our DFT code", "energy_above_hull_meV_per_atom": 0, "magnetic_order": "none"}, "notes_on_the_results": {"notes": ["VASP then ran HSE06 on two of the defect's structures and on the perfect cell, with the atoms held. Those are the states that were stable in r²SCAN or might become so, and the hybrid hasn't tested any other charge. The valence-band top is the perfect cell's highest level, moved by r²SCAN's step from its k-point to the true top, and the gap of 3.6 eV is HSE06's by our DFT code.", "As the Fermi level rises through the gap, the defect's charge goes from +1 to 0. (+1/0) isn't settled: at a charge of 0, the search for a trapped electron found only one that has at most a quarter of its orbital on any one atom, and whose depth this method can't give. Whatever that state's energy, the charges +1 and −1 cross 3.64 eV above the valence-band top and 0.00 eV below the conduction-band bottom, so the donor level is at least that deep. It isn't known whether the defect can turn negative.", "Counting from the valence-band top, the study from r²SCAN's energies, in the same gap, has (+1/−1) unsettled at 3.60 eV.", "At a charge of +1, it has 4 N at 1.76 to 1.81 Å, where Al had 4 N at 1.88 to 1.95 Å.", "HSE06 often makes so wide a gap too narrow, by a few tenths of an eV or, in the widest, by over 2 eV, so levels may lie further from one edge or both than is given, and one just inside the true gap may be missed."], "on_the_method": {"known_error": "Twenty donors' levels were 0.13 eV from measured ones on average, but the eight deeper than 0.1 eV were 0.3 off and the worst 1.2."}}, "run_times": {"this_property": ["Our DFT code, r²SCAN single point (28 atoms, 24 k-points): 16 s on 4 vCPUs (AMD EPYC).", "Our DFT code, HSE06 single point with band energies (28 atoms, 18 k-points, bands at 6 k-points): 2.1 min on 16 vCPUs (AMD EPYC).", "Our DFT code, r²SCAN single point with band energies (28 atoms, 48 k-points, bands at 4 k-points): 11 s on 16 vCPUs (AMD EPYC).", "Our DFT code, r²SCAN DFPT Γ-point phonons, permittivity and Born charges with their ground state (28 atoms, 24 k-points, further k-points of its own for the field's response): 81 s on 16 vCPUs (AMD EPYC).", "pydefect, finite-size charge corrections, 19 runs: 2 to 8 s each on 4 vCPUs, summing to 57 s.", "Its runs, timed or not, include those on the perfect crystal, and the semilocal search for the defect's structures."]}}